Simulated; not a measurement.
{"formula": "CsTlSiTeSe2", "space_group": "C2/m", "property": "Bader charges", "method": {"name": "r²SCAN+rVV10, with Bader's analysis of the density", "program": "our DFT code", "known_error": "In our tests on over 100 crystals, our DFT code's and VASP's mean charges of an element differed by 0.01 e in the median, and by about 0.3 e at most, in perchlorates, where our DFT code's match a calculation with all the electrons."}, "notes": ["A Bader charge is not an oxidation state: in a salt it's usually smaller, and in an alloy it also counts how the atoms share the space.", "Our own script averages the atoms' charges, and gives any maximum of the density on a bond between two like atoms of a non-metal or metalloid to those atoms.", "The values leave out spin–orbit coupling.", "The remaining notes are on the crystal's structure and ground state.", "The gap in r²SCAN+rVV10 is typically 20 to 30% too narrow, by our tests."], "values": {"mean_charges_e": {"Cs": 0.8, "Tl": 0.55, "Si": 1.68, "Te": -0.68, "Se": -1.17}, "mean_basin_volumes_Å3": {"Cs": 38.5, "Tl": 34.3, "Si": 11.5, "Te": 42.6, "Se": 40.5}}, "structure": {"cell": {"a": 13.626, "b": 7.367, "c": 9.941, "beta": 123.56}, "sites": [["Cs", "4i", 0.1892, 0, 0.8226], ["Tl", "4i", 0.3951, 0, 0.6039], ["Si", "4i", 0.1261, 0, 0.1987], ["Te", "4g", 0, 0.2539, 0], ["Se", "4i", 0.1233, 0, 0.4207], ["Se", "4i", 0.3087, 0, 0.251]], "relaxed_in": "r²SCAN+rVV10", "starting_structure": "a calculated one from the Open Quantum Materials Database"}, "ground_state": {"method": "r²SCAN+rVV10", "program": "our DFT code", "energy_above_hull_meV_per_atom": 35, "magnetic_order": "none"}, "run_times": {"this_property": ["Our DFT code, r²SCAN+rVV10 single point with Bader charges (12 atoms, 100 k-points): 28 s on 16 vCPUs (Intel Xeon)."]}}